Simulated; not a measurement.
{"formula": "InGeO3", "space_group": "C2/c", "property": "orbital make-up of the electronic states", "method": {"name": "r²SCAN, with Löwdin's projections of the states", "program": "our DFT code", "known_error": "In our tests on 61 crystals, our DFT code and VASP agreed within 0.05 eV on a centre and 1 point on a share nine times in ten, but another choice of orbitals often changes a share by 10 to 60% of itself, and typically moves a centre by 0.1 eV, or by 0.3 for an early metal's d and 0.7 for a metal's p."}, "notes": ["Our DFT code projects the states on free atoms' orbitals, made orthogonal by Löwdin's method, and our own script averages over energy, so counts and shares are approximate.", "A shell's centre is the mean energy of the middle 80% of its filled states, over all its element's atoms, and its marks are the means around their 10% and 90% points. Its count includes its share of the bonds, so a formally empty shell has one too.", "What a shell has below the lowest energy that is counted, as in the 2s bands of N, O and F, is left out, so its count can be short.", "Energies are from the valence-band top, and states are counted down to −12 eV, or −17 for In 5s and Ge 4s. A shell may have gaps between its marks, so its centre is a mean and needn't be a level. Weight in a distant band can pull a mark far out, and the centre too.", "The shares of the highest filled and the lowest empty state are means over any states that are degenerate with them. Those within 0.3 eV can differ, since a flatter band nearby can outweigh that state.", "The rest of the states lies in shells that aren't named, such as most elements' outer s, or in no orbital, as between the atoms.", "These states are calculated without spin–orbit coupling, which would split In 5p.", "The remaining notes are on the crystal's structure and ground state.", "The gap of an oxide of Zn, Cd, In or tetravalent Sn in r²SCAN is often half the real one."], "structure": {"cell": {"a": 10.461, "b": 9.669, "c": 5.635, "beta": 104.34}, "sites": [["In", "4e", 0, 0.1067, 0.25], ["In", "4e", 0, 0.6884, 0.25], ["Ge", "8f", 0.2173, 0.4111, 0.3027], ["O", "8f", 0.1118, 0.0614, 0.6218], ["O", "8f", 0.1491, 0.491, 0.5289], ["O", "8f", 0.1563, 0.2464, 0.2383]], "relaxed_in": "r²SCAN", "starting_structure": "a calculated one from the Open Quantum Materials Database"}, "values": {"filled_shells": {"In 5s": {"electrons_per_atom": 1.1, "centre_eV": -2.92, "lower_mark_eV": -7.4, "upper_mark_eV": -0.2}, "In 5p": {"electrons_per_atom": 0.7, "centre_eV": -4.79, "lower_mark_eV": -6.8, "upper_mark_eV": -2.8}, "Ge 4s": {"electrons_per_atom": 0.6, "centre_eV": -9.14, "lower_mark_eV": -10.6, "upper_mark_eV": -6.3}, "Ge 4p": {"electrons_per_atom": 1.0, "centre_eV": -5.98, "lower_mark_eV": -7.9, "upper_mark_eV": -3.8}, "O 2p": {"electrons_per_atom": 5.0, "centre_eV": -4.24, "lower_mark_eV": -7.5, "upper_mark_eV": -2.5}}, "shares_within_0.3_eV_of_the_valence_band_top_percent": {"In 5s": 58, "O 2p": 36, "In 5p": 2, "Ge 4p": 1, "the rest": 2}, "shares_within_0.3_eV_of_the_conduction_band_bottom_percent": {"In 5s": 29, "In 5p": 18, "O 2p": 18, "Ge 4s": 15, "Ge 4p": 3, "the rest": 17}, "shares_of_the_highest_filled_state_percent": {"In 5s": 61, "O 2p": 36, "In 5p": 1, "the rest": 1}, "shares_of_the_lowest_empty_state_percent": {"In 5s": 44, "Ge 4s": 23, "O 2p": 17, "In 5p": 1, "Ge 4p": 1, "the rest": 14}}, "ground_state": {"method": "r²SCAN", "program": "our DFT code", "energy_above_hull_meV_per_atom": 134, "magnetic_order": "none"}, "run_times": {"this_property": ["Our DFT code, r²SCAN single point with density of states (20 atoms, 80 k-points, 640-point k-mesh for the density of states): 40 s on 16 vCPUs (AMD EPYC)."]}}